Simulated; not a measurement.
{"formula": "YPdAl3", "space_group": "Pnma", "property": "optical response and colour of a metal", "method": {"name": "r²SCAN", "program": "dft", "known_error": "In our tests on 21 metals, its reflectance near 633 nm missed the measured one by 4 percentage points in the median, but by 19 to 28 in copper, TiN and AuAl₂, and in an earlier test by 38 in VN."}, "notes": ["The spectrum is that of independent particles, without local fields or spin–orbit coupling. The free electrons' damping isn't calculated, but taken as 0.1 eV. The transitions between bands are smeared by 0.1 eV, and their lifetimes, which would smooth peaks and dips, are left out.", "A reflectance is a flat surface's at normal incidence, and the colour is that of its mirror reflection in daylight. They and ε are means over polarisations. The film is free-standing and has that mean ε, and the sunlight is AM1.5G. The sphere is far smaller than the wavelength, and a value for a range is a mean over photon energy. The dip is the lowest clear local minimum from 390 to 750 nm, and its place is only rough.", "The lowest plasmon is taken as the first energy at which ε₁ rises through zero with an ε₂ under 2, or under 5 if that zero is sharp. The strongest peak of energy loss can lie far higher. Over 8 eV ε₁ often grazes zero, so the plasmon can be many eV wide, and another zero could have counted. Its energy hasn't been tested against measurement."], "values": {"unscreened_plasma_energy_of_free_electrons_eV": 3.82, "least_unscreened_plasma_energy_over_polarisations_eV": 2.35, "polarisation_of_plasmon_and_onset": "along b", "lowest_plasmon_eV": 15.03, "interband_onset_eV": null, "reflectance_percent": {"450 nm": 49, "550 nm": 52, "633 nm": 55, "650 nm": 54}, "permittivity_at_633_nm": {"ε1": -0.71, "ε2": 22}, "dip_in_reflectance": {"wavelength_nm": 480, "reflectance_percent": 48}, "interband_ε2": {"0.5 eV": 65, "0.75 eV": 43, "1 eV": 28, "1.25 eV": 24, "1.5 eV": 21, "2 eV": 21, "3 eV": 16, "5 eV": 7.4}, "plasmonic_quality_−ε1/ε2_at_633_nm": 0.03, "colour_CIELAB": {"L*": 77, "a*": 2, "b*": 3, "C*": 4}, "sunlight_absorbed_by_an_opaque_piece_percent": 42, "daylight_through_a_10_nm_film_percent": 25, "width_of_hyperbolic_range_eV": 0.0, "absorption_of_a_small_sphere_in_water_um2_per_um3": {"400 to 700 nm": 15, "700 to 1350 nm": 6.2}, "mean_interband_ε2_from_800_to_2500_nm": 34}, "structure": {"cell": {"a": 8.307, "b": 4.167, "c": 10.842}, "sites": [["Y", "4c", 0.1851, 0.25, 0.0112], ["Pd", "4c", 0.1043, 0.25, 0.3581], ["Al", "4c", 0.0626, 0.25, 0.5892], ["Al", "4c", 0.3576, 0.25, 0.7175], ["Al", "4c", 0.3874, 0.25, 0.2921]], "relaxed_in": "r²SCAN", "starting_structure": "a calculated one from the Alexandria database"}, "ground_state": {"method": "r²SCAN", "program": "dft", "energy_above_hull_meV_per_atom": 43, "magnetic_order": "none"}, "notes_on_the_results": {"notes": ["The free electrons' plasma energy is 3.82 eV (3.1 along a, 5.3 along b and 2.3 along c). The plasmon is given for light polarised along b, where the crystal conducts best. That polarisation's ε₁ first rises through zero at 1.70 eV, but with an ε₂ of 14 that is too damped to count as a plasmon. The lowest zero that is sharp, or has little loss, is the plasmon at 15.03 eV.", "For light polarised along b, the ε₂ of the transitions between bands is already over 1 at 0.3 eV, the lowest energy that is looked at, so no onset is given. A clear window, in which it stays under 1 just above the plasmon, is looked for only where the plasmon lies under 5 eV.", "At 633 nm, by axis, ε is −5.8 + 26i along a, 0.71 + 16i along b and 3.0 + 22i along c. Depending on the polarisation, it reflects 62% along a, 49% along b and 53% along c, a contrast of 13 points.", "The absorption of a small sphere of it in water has no strong, clear peak between 0.5 and 5 eV, but rises to 73 μm² per μm³ by 5 eV. The sphere's plasmon needs ε₁ near −3.5 and a small ε₂.", "From 1.81 eV to 3.30 eV, ε₁ is negative for one polarisation and positive for another, and that is the widest of several such stretches. But to count as hyperbolic it has to be larger in size than ε₂ in both, and no such range is 0.05 eV wide. Within that stretch it comes nearest at 1.92 eV, where ε is −5.1 + 29i along a, 1.2 + 16i along b and 3.6 + 21i along c."]}, "run_times": {"this_property": ["r²SCAN single point with independent-particle optics (20 atoms, 168 k-points, 84-point k-mesh for the optics, 229 bands, k·p interpolation between the k-points): 52 s on 16 vCPUs (AMD EPYC)."]}}